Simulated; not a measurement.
{"formula": "TiNbTe4", "space_group": "P2/m", "property": "Bader charges", "method": {"name": "r²SCAN+rVV10, with Bader's analysis of the density", "program": "our DFT code", "known_error": "In our tests on over 100 crystals, our DFT code's and VASP's mean charges of an element differed by 0.01 e in the median, and by about 0.3 e at most, in perchlorates, where our DFT code's match a calculation with all the electrons."}, "notes": ["Sites are numbered by element in the order of the structure's list, and are given only where an element's atoms differ by 0.05 e or more.", "A Bader charge is not an oxidation state: in a salt it's usually smaller, and in an alloy it also counts how the atoms share the space.", "Our own script averages the atoms' charges, and gives any maximum of the density on a bond between two like atoms of a non-metal or metalloid to those atoms.", "Electrons between the atoms, as in an electride, count as an atom's unless the density has a maximum there.", "The values leave out spin–orbit coupling."], "caution": "The crystal's structure or ground state is in some doubt; see the notes after the results.", "structure": {"cell": {"a": 6.447, "b": 3.721, "c": 7.304, "beta": 107.11}, "sites": [["Ti", "1a", 0, 0, 0], ["Nb", "1e", 0.5, 0.5, 0], ["Te", "2m", 0.2442, 0, 0.7453], ["Te", "2n", 0.2468, 0.5, 0.252]], "relaxed_in": "r²SCAN+rVV10", "starting_structure": "a calculated one from the Alexandria database"}, "values": {"mean_charges_e": {"Ti": 1.45, "Nb": 1.27, "Te": -0.68}, "charges_of_unlike_sites_e": {"Te1": -0.65, "Te2": -0.71}, "mean_basin_volumes_Å3": {"Ti": 10.9, "Nb": 15.5, "Te": 35.3}}, "ground_state": {"method": "r²SCAN+rVV10", "program": "our DFT code", "energy_above_hull_meV_per_atom": 35, "magnetic_order": "none"}, "notes_on_the_results": {"notes": ["The remaining notes are on the crystal's structure and ground state.", "Another structure of this formula, one built by analogy in space group C2/m, lies 8 meV per atom below the crystal."]}, "run_times": {"this_property": ["Our DFT code, r²SCAN+rVV10 single point with Bader charges (6 atoms, 528 k-points): 11 s on 16 vCPUs (AMD EPYC)."]}}